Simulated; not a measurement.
{"material": "amorphous SiO₂/largely crystalline HfO₂ with an oxide layer of Nd, at 3.6×10¹⁴ cations/cm²", "family": "thinner and thicker dipole layers between amorphous silica and largely crystalline hafnia", "design": {"dopant": "Nd", "codopant": null, "share": 50, "cations": 4}, "added_cations_1e14_per_cm2": {"Nd": 3.63}, "method": "Learned potentials made this structure. NEP89 quenched the two films, and PET-MAD relaxed them, and then, with every mass set to 25 u, melted the middle of the stack at 5000 K, held it at 3200 K for 4.5 ps, cooled it to 1400 K in 9 ps and then to 100 K, and relaxed it. r²SCAN in our DFT code at 500 eV (PAW, Γ point, dipole correction) then relaxed it for up to 12 steps, towards 0.12 eV/Å. Atoms tagged 0 stayed where the potentials put them, and those tagged 2 moved as one body. The undoped stacks' and crystalline oxides' values were calculated beforehand in our DFT code, with the same PAW files. A threshold shift is the vacuum step of a blank, which is the same stack with a layer of HfO₂, less this stack's. The learned potential is poor for open 4f shells, so it melted La in place of Nd, and only the DFT relaxation tells the two apart. There Nd is trivalent, with its 4f electrons held in the core, so their levels are left out of the gap. The blank's layer has as many cations as this one. What HSE06 adds to the blank is taken from a blank with eight. No cell was tested for whether bonds still join the silica to the hafnia.", "check_against_measurements": "At this dose the method failed its check. With La, Al and Y, mean shifts from the blank were 0.165 V off, where predicting no shift gives 0.166, though the three came out in the measured order. From the stack with no layer, which wasn't the check's zero, they were 0.05 V off. The measured values were interpolated or scaled from other doses, and the other elements and quantities are unchecked at this one. No measured shift was compared for Nd.", "limits": "There is no silicon channel, gate metal or fixed charge, and the layer was put at the interface by hand. The potentials have no explicit long-range electrostatics. PET-MAD's energies favour large dipoles more than r²SCAN's do, so it probably exaggerates differences between layers. The slab's free faces can set its gap. The melt's height is fixed by an assumed volume for each oxide, which the added thickness mostly repeats.", "note": "This is one small glass. Its step scatters from glass to glass by 0.6 to 1.2 V, depending on the layer, so only the mean of many is a prediction. A state's shares are as our DFT code divides it among the atoms, and another division would give other shares.", "caution": "Some of these results are doubtful; see the notes after them.", "zero_of_the_shifts": "The blank only adds HfO₂ to HfO₂, which should shift nothing, yet its vacuum step lies 0.21 ± 0.05 V from that of the stack with no layer, for an unknown cause. So the zero of these shifts is unsure by about that much, and those from the blank were mostly more negative than the measured ones.", "threshold_shift_of_all_cells_V": {"mean": -0.3, "standard_error": 0.073, "cells": 127, "mean_from_the_stack_with_no_layer": -0.086}, "r2SCAN": {"vacuum_step_hafnia_less_silica_eV": 0.868, "slab_gap_eV": 2.961, "highest_filled_state_shares": {"O": 0.96, "Si": 0.0, "Hf": 0.04, "Nd": 0.0}, "lowest_empty_state_shares": {"O": 0.66, "Si": 0.24, "Hf": 0.03, "Nd": 0.07}, "threshold_shift_V": -2.733, "largest_force_left_eV_per_angstrom": 0.102, "dopants": {"Nd": {"effective_coordination_number": 5.19, "oxygen_bond_angstrom": 2.367, "share_of_its_oxygens_on_Si": 0.29, "share_of_its_oxygens_on_Hf": 0.86}}, "Si_O_Si_bridges": 41, "oxygens_on_one_Si": 13, "O_O_bonds": 0}, "structure_from_the_learned_potentials": {"cell_angstrom": [10.5, 10.5, 28.0], "elements": "O Si O O Si Si O O O O O Si O Si O Si O O Si O O O O Si Si O Si O Si O Si O O O Si Si O O Si O O O Si O Si O Si Si Si O O O Si Si O O O Si O O O O O O O Si O O O O O O O O O Hf Hf O O O O O O O O Hf O O O O O O O Hf O O O O O O Hf Hf O O O O Hf O Hf Hf O O O Hf Hf O O O O Hf O O O Hf O Hf O O O Hf Hf Hf O Hf O Hf O Hf Hf Hf Hf O O Hf Nd Nd O Nd O O O O O Nd", "tags": "1000001100100110001011011011110010101011100100010011000011100010000010102122111222221221122212122111122111111221111212211121222222222211112211111111111111", "positions_angstrom": [[8.798, 9.269, 9.826], [5.124, 1.172, 6.328], [5.323, 3.706, 8.666], [8.865, 1.651, 6.031], [7.66, 2.62, 6.55], [10.136, 1.412, 7.001], [9.903, 3.254, 12.634], [3.2, 0.384, 10.671], [8.237, 4.099, 6.297], [4.528, 6.225, 8.672], [10.361, 9.043, 12.261], [8.641, 9.618, 8.158], [7.549, 8.554, 5.306], [2.316, 1.552, 11.426], [3.198, 2.78, 11.993], [0.167, 6.698, 8.692], [8.772, 8.165, 7.456], [3.753, 8.69, 9.133], [2.688, 9.89, 9.493], [9.89, 0.076, 7.879], [9.812, 4.14, 10.112], [5.274, 0.922, 12.935], [0.75, 8.021, 7.896], [8.722, 7.716, 16.971], [10.402, 8.746, 10.717], [2.434, 0.303, 8.191], [7.345, 8.752, 10.77], [7.923, 7.598, 11.645], [3.091, 4.386, 11.663], [3.304, 4.484, 10.06], [5.025, 7.752, 8.716], [9.002, 6.321, 5.487], [5.937, 1.813, 10.38], [10.246, 2.674, 8.029], [9.112, 1.909, 12.2], [6.013, 2.256, 8.863], [9.334, 0.845, 13.394], [3.163, 4.462, 7.268], [10.348, 2.694, 9.723], [4.139, 5.221, 12.554], [6.939, 10.152, 11.405], [3.552, 1.296, 5.947], [1.809, 5.321, 6.966], [8.883, 7.695, 15.349], [9.44, 5.14, 6.516], [1.423, 5.681, 8.519], [2.34, 0.419, 6.582], [0.461, 4.455, 13.069], [8.935, 7.883, 5.847], [7.305, 10.165, 7.433], [1.218, 9.369, 10.041], [1.319, 2.198, 10.28], [4.047, 4.688, 8.66], [1.264, 8.144, 6.346], [5.156, 1.198, 7.966], [0.493, 4.634, 6.246], [6.267, 8.128, 9.72], [6.333, 1.134, 11.8], [9.427, 1.594, 10.622], [9.471, 5.82, 7.993], [0.996, 1.225, 6.176], [10.416, 8.448, 5.443], [7.304, 8.275, 17.464], [2.024, 6.709, 6.1], [6.22, 2.295, 5.838], [6.49, 9.203, 6.385], [7.465, 2.416, 8.154], [5.609, 8.139, 7.24], [10.275, 7.176, 10.197], [2.268, 9.375, 6.059], [1.539, 4.848, 11.919], [5.518, 10.246, 5.65], [4.373, 5.018, 22.644], [3.759, 2.13, 15.561], [6.857, 10.267, 20.876], [8.332, 3.267, 22.263], [7.324, 4.502, 17.468], [1.228, 3.256, 16.94], [3.902, 5.43, 15.489], [1.607, 3.264, 20.878], [4.375, 8.516, 22.641], [6.854, 3.268, 20.881], [9.579, 3.276, 20.676], [4.375, 1.517, 22.641], [1.562, 9.632, 18.18], [5.742, 5.018, 21.171], [4.332, 10.269, 20.684], [4.52, 10.436, 17.105], [1.706, 9.027, 14.963], [1.607, 6.764, 20.88], [1.933, 1.512, 22.691], [9.627, 1.519, 22.63], [8.445, 0.513, 17.767], [0.494, 5.014, 21.163], [8.797, 6.152, 17.49], [7.187, 8.518, 22.692], [1.932, 5.012, 22.693], [3.203, 1.409, 18.694], [3.642, 3.811, 17.679], [5.91, 1.298, 18.893], [0.487, 10.214, 13.874], [0.497, 8.513, 21.16], [4.328, 6.769, 20.685], [6.096, 5.042, 18.891], [6.62, 0.251, 15.861], [1.305, 3.991, 14.329], [1.457, 8.065, 16.697], [0.959, 6.193, 16.43], [4.746, 2.101, 17.393], [0.497, 1.513, 21.16], [7.188, 1.516, 22.691], [3.228, 7.989, 17.563], [7.507, 2.195, 12.311], [6.621, 10.184, 17.836], [3.517, 9.882, 18.743], [1.933, 8.515, 22.691], [10.474, 0.516, 15.823], [6.856, 6.767, 20.881], [1.61, 10.264, 20.875], [5.187, 6.043, 14.121], [5.37, 8.824, 18.997], [0.887, 4.811, 19.036], [9.626, 5.019, 22.637], [10.388, 0.238, 17.821], [9.627, 8.515, 22.632], [8.333, 6.765, 22.264], [4.327, 3.272, 20.686], [9.58, 6.768, 20.675], [7.185, 5.017, 22.694], [3.078, 3.263, 22.27], [8.333, 10.265, 22.261], [5.744, 1.516, 21.169], [9.583, 10.268, 20.675], [3.079, 10.263, 22.267], [10.009, 8.568, 17.508], [2.088, 3.102, 18.82], [9.003, 4.259, 15.532], [2.755, 3.827, 15.687], [3.079, 6.763, 22.27], [5.745, 8.517, 21.169], [10.367, 4.723, 17.335], [6.618, 5.816, 15.859], [8.888, 3.446, 17.906], [8.388, 5.884, 14.665], [8.311, 1.805, 15.637], [8.352, 5.373, 11.284], [7.034, 5.481, 13.253], [4.599, 10.18, 14.682], [6.392, 2.997, 16.585], [1.641, 0.825, 12.738], [9.862, 5.677, 13.161], [5.024, 7.942, 14.261], [0.598, 1.662, 19.022], [5.105, 6.795, 17.774]]}, "structure_after_r2SCAN": {"cell_angstrom": [10.5, 10.5, 28.0], "elements": "O Si O O Si Si O O O O O Si O Si O Si O O Si O O O O Si Si O Si O Si O Si O O O Si Si O O Si O O O Si O Si O Si Si Si O O O Si Si O O O Si O O O O O O O Si O O O O O O O O O Hf Hf O O O O O O O O Hf O O O O O O O Hf O O O O O O Hf Hf O O O O Hf O Hf Hf O O O Hf Hf O O O O Hf O O O Hf O Hf O O O Hf Hf Hf O Hf O Hf O Hf Hf Hf Hf O O Hf Nd Nd O Nd O O O O O Nd", "tags": "1000001100100110001011011011110010101011100100010011000011100010000010102122111222221221122212122111122111111221111212211121222222222211112211111111111111", "positions_angstrom": [[8.795, 9.258, 9.803], [5.124, 1.172, 6.328], [5.323, 3.706, 8.666], [8.865, 1.651, 6.031], [7.66, 2.62, 6.55], [10.136, 1.412, 7.001], [9.824, 3.226, 12.484], [3.176, 0.381, 10.654], [8.237, 4.099, 6.297], [4.528, 6.225, 8.672], [10.307, 8.995, 12.234], [8.641, 9.618, 8.158], [7.549, 8.554, 5.306], [2.257, 1.502, 11.438], [3.112, 2.761, 11.974], [0.167, 6.698, 8.692], [8.772, 8.165, 7.456], [3.753, 8.69, 9.133], [2.674, 9.881, 9.493], [9.89, 0.076, 7.879], [9.759, 4.14, 10.037], [5.112, 0.79, 12.796], [0.75, 8.021, 7.896], [8.597, 7.39, 16.787], [10.384, 8.735, 10.698], [2.434, 0.303, 8.191], [7.337, 8.749, 10.752], [7.926, 7.615, 11.625], [2.991, 4.343, 11.577], [3.232, 4.397, 9.98], [5.025, 7.752, 8.716], [9.002, 6.321, 5.487], [5.93, 1.832, 10.374], [10.246, 2.674, 8.029], [9.017, 1.87, 12.166], [6.013, 2.256, 8.863], [9.327, 0.809, 13.334], [3.163, 4.462, 7.268], [10.275, 2.675, 9.73], [4.066, 5.201, 12.382], [6.932, 10.157, 11.334], [3.552, 1.296, 5.947], [1.809, 5.321, 6.966], [8.759, 7.473, 15.172], [9.44, 5.14, 6.516], [1.423, 5.681, 8.519], [2.34, 0.419, 6.582], [0.388, 4.396, 12.941], [8.935, 7.883, 5.847], [7.305, 10.165, 7.433], [1.208, 9.346, 10.03], [1.218, 2.123, 10.311], [4.047, 4.688, 8.66], [1.264, 8.144, 6.346], [5.156, 1.198, 7.966], [0.493, 4.634, 6.246], [6.269, 8.111, 9.701], [6.257, 1.092, 11.786], [9.285, 1.585, 10.562], [9.471, 5.82, 7.993], [0.996, 1.225, 6.176], [10.416, 8.448, 5.443], [7.156, 7.889, 17.276], [2.024, 6.709, 6.1], [6.22, 2.295, 5.838], [6.49, 9.203, 6.385], [7.465, 2.416, 8.154], [5.609, 8.139, 7.24], [10.257, 7.167, 10.182], [2.268, 9.375, 6.059], [1.449, 4.832, 11.785], [5.518, 10.246, 5.65], [4.255, 4.675, 22.326], [3.658, 1.809, 15.294], [6.739, 9.924, 20.559], [8.214, 2.924, 21.946], [7.197, 4.163, 17.239], [1.172, 2.934, 16.629], [3.83, 5.199, 15.314], [1.489, 2.921, 20.56], [4.257, 8.173, 22.323], [6.736, 2.925, 20.563], [9.462, 2.933, 20.358], [4.257, 1.174, 22.323], [1.413, 9.289, 17.95], [5.624, 4.675, 20.853], [4.214, 9.926, 20.366], [4.354, 10.092, 16.831], [1.682, 8.851, 14.795], [1.489, 6.421, 20.562], [1.815, 1.169, 22.373], [9.509, 1.176, 22.312], [8.249, 0.155, 17.552], [0.376, 4.672, 20.845], [8.67, 5.778, 17.135], [7.069, 8.175, 22.374], [1.814, 4.669, 22.375], [3.077, 1.071, 18.404], [3.56, 3.483, 17.41], [5.776, 0.937, 18.602], [0.444, 10.117, 13.849], [0.379, 8.17, 20.843], [4.211, 6.426, 20.368], [5.948, 4.703, 18.623], [6.456, -0.034, 15.607], [1.258, 3.864, 14.142], [1.326, 7.768, 16.464], [0.777, 5.916, 16.142], [4.634, 1.763, 17.133], [0.379, 1.17, 20.842], [7.07, 1.173, 22.373], [3.062, 7.617, 17.329], [7.416, 2.103, 12.379], [6.451, 9.81, 17.547], [3.354, 9.54, 18.478], [1.815, 8.172, 22.374], [10.319, 0.209, 15.757], [6.738, 6.424, 20.564], [1.492, 9.922, 20.557], [5.122, 5.877, 13.98], [5.205, 8.474, 18.699], [0.755, 4.467, 18.714], [9.508, 4.676, 22.319], [10.175, -0.16, 17.752], [9.509, 8.173, 22.314], [8.215, 6.422, 21.947], [4.209, 2.93, 20.368], [9.462, 6.425, 20.358], [7.067, 4.674, 22.376], [2.96, 2.92, 21.952], [8.215, 9.923, 21.944], [5.626, 1.174, 20.852], [9.465, 9.925, 20.358], [2.962, 9.92, 21.95], [9.869, 8.186, 17.401], [1.982, 2.766, 18.533], [8.902, 3.901, 15.204], [2.73, 3.544, 15.446], [2.961, 6.42, 21.952], [5.627, 8.175, 20.851], [10.286, 4.358, 16.999], [6.479, 5.53, 15.682], [8.782, 3.059, 17.548], [8.282, 5.623, 14.566], [8.217, 1.504, 15.551], [8.388, 5.434, 11.254], [6.977, 5.357, 13.072], [4.437, 9.968, 14.487], [6.268, 2.698, 16.325], [1.632, 0.736, 12.736], [9.812, 5.627, 13.069], [4.928, 7.755, 14.144], [0.484, 1.341, 18.726], [4.976, 6.473, 17.546]]}, "notes_on_the_results": {"known_limit": "Where our DFT code holds a lanthanide's 4f shell in the core, it uses pslibrary's PAW files with an added f projector. That projector was set by agreement with VASP, so a repeat in VASP isn't wholly independent. "}, "run_times": ["melt and quench of 2 cells with the learned potential PET-MAD, 64 runs (154 atoms): 2,499 to 5,071 s each on 4 vCPUs (AMD EPYC, Intel Xeon).", "r²SCAN relaxation in our DFT code, 127 runs (154 atoms): 107 to 627 s each on 16 vCPUs (AMD EPYC, Intel Xeon).", "HSE06 single point in our DFT code, 4 runs (154 atoms): 523 to 857 s each on 16 vCPUs (AMD EPYC, Intel Xeon)."]}